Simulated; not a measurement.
{"formula": "LaOS", "space_group": "Cmce", "property": "spin–orbit splittings at the band edges", "method": {"name": "r²SCAN with spin–orbit coupling", "program": "dft", "known_error": "In our tests on 11 semiconductors with no atom heavier than tellurium, r²SCAN's split-off energies were typically 5% under the measured ones (in Carrier and Wei, arXiv:cond-mat/0403409), while its gaps are usually too narrow, and its spin splittings have had only one test against measurement (Sakano et al., arXiv:1205.3005)."}, "notes": ["The bands, and so the gap, were made self-consistent with spin–orbit coupling, with no atom moved.", "The crystal has an inversion, which with time reversal keeps every level twofold, so no band's spins are split.", "Coordinates of k are in the reciprocal axes of the conventional cell.", "The remaining notes are on the crystal's structure and ground state.", "The gap in r²SCAN is typically 20 to 30% too narrow, by our tests."], "values": {"r²SCAN_gap_without_the_coupling_eV": 1.83, "r²SCAN_gap_with_the_coupling_eV": 1.83, "valence_top_at": "zone-boundary point k = (1, 0, 0)", "conduction_bottom_at": "near k = (1, 0.24, 0.26)", "valence_spin_splitting_meV": 0, "valence_spin_splitting_coefficient_α_eV_Å": 0, "conduction_spin_splitting_meV": 0, "conduction_spin_splitting_coefficient_α_eV_Å": 0}, "measured": ["Measured: band gap 2.56 eV (powder, diffuse reflectance).", "Measured: optical gap 2.56 eV (the onset of absorption within the sulphur pairs, at an unstated temperature, by diffuse reflectance, on a powder)."], "structure": {"cell": {"a": 13.27, "b": 5.95, "c": 5.945}, "sites": [["La", "8d", 0.1612, 0, 0], ["O", "8e", 0.25, 0.2442, 0.25], ["S", "8f", 0, 0.1247, 0.625]], "relaxed_in": "r²SCAN", "starting_structure": "a calculated one from the Materials Project"}, "ground_state": {"method": "r²SCAN", "program": "dft", "energy_above_hull_meV_per_atom": 0, "magnetic_order": "none"}, "notes_on_the_results": {"notes": ["Without the coupling, neither edge is a threefold level that lies clear of the other bands, so no split-off energy is given.", "The remaining notes are on the crystal's structure and ground state.", "The crystal's relaxation began in space group Pbcm with 24 atoms in the primitive cell, and ended within 0.03 Å of the higher symmetry of space group Cmce."]}, "run_times": {"this_property": ["r²SCAN+SOC single point with band energies (12 atoms, 36 k-points, with a search for the band edges over many further k-points): 21 s on 16 vCPUs (AMD EPYC)."]}}